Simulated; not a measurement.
{"material": "amorphous Ta₀.₈Ga₀.₂O₂.₃ on 4H-SiC", "family": "amorphous insulators on GaN and silicon carbide", "design": {"channel": "4H-SiC", "host": "Ta", "guest": "Ga", "share": 0.2, "nitrogen": 0}, "what": "one periodic stack of amorphous Ta₀.₈Ga₀.₂O₂.₃ and 4H-SiC(0001), with two interfaces", "formula": "Ga6Ta24C120H24O81Si120", "method": "Quenched from the melt with the learned potential PET-MAD, and partly relaxed in r²SCAN with the channel's inner planes held. The barriers use this stack's line-up, HSE06 edges for the channel, and dielectric-dependent PBE0 edges for the vibrating glass. The channel is two mirrored halves, whose backs are capped with hydrogen and face each other across a gap.", "check_against_measurements": {"summary": "Barriers for holes were compared with 18 photoemission values from three groups, mostly of simple oxides on GaN. A change of insulator within one group's values was 0.63 eV off, against 1.03 eV for predicting no change, but among the metal oxides alone it was hardly better than predicting no change. Barriers for electrons failed the same check (1.6 eV off, no better than no change), and oxynitrides, the interface's own dipole and the other properties are unchecked.", "properties": {"barrier for holes": {"bar": "missed, with an error in a change of 0.63 eV, where 0.5 was allowed and predicting no change gives 1.03", "least_change_taken_as_resolved": "0.65 eV"}}, "failed": {"barrier for electrons": "an error in a change of 1.63 eV, against a bar of 0.50 and 1.60 for predicting no change"}}, "known_limit": "Against 12 measured cases on GaN and SiC, ten of this method's conduction edges were within about 0.8 eV, as often high as low. MgO's was about 3 eV too low, and that of an oxide of Al and Ti 1.5 eV too high. So a change in the barrier for electrons between insulators was no better than predicting none.", "caveats": ["By our own rule, a cell is partly crystallised if its cations' strongest Bragg peak is over half a perfect crystal's. Glassy ones have 0.15 to 0.4 of it, and some lie between.", "The hybrid's gaps of these glasses can miss those of real films by about 2 eV either way. Silica's is 9.9 eV against a measured 8.9 (Afanas'ev and Stesmans, 2000), and MgO's barriers on GaN are 2.3 eV for holes and 0.1 for electrons, against a measured 1.2 and 2.8 (Supardan and colleagues, 2019)."], "quench_ps": 13.8, "partly_crystallised": false, "strongest_bragg_peak_of_the_cations": 0.325, "barriers_ev": {"electrons": 0.954, "holes": 1.687}, "r2scan_gap_at_one_k_point_ev": 2.445, "largest_force_left_ev_angstrom": 0.083, "structure_from_learned_potential": {"lattice_angstrom": [[9.228, 5.328, 0.0], [-9.228, 5.328, 0.0], [0.0, 0.0, 45.399]], "sites_fractional": [["Si", 0.0031, 0.5067, 0.6001], ["Si", 0.1737, 0.8405, 0.6031], ["Si", 0.0019, 0.0024, 0.6034], ["Si", 0.1683, 0.3422, 0.6039], ["Si", 0.3374, 0.6761, 0.6051], ["Si", 0.3369, 0.1746, 0.6038], ["Si", 0.4999, 0.5078, 0.605], ["Si", 0.6735, 0.8455, 0.6051], ["Si", 0.5067, 0.0086, 0.6031], ["Si", 0.6699, 0.3406, 0.6041], ["Si", 0.8379, 0.6734, 0.6049], ["Si", 0.8383, 0.1749, 0.602], ["C", 0.1726, 0.6743, 0.5892], ["C", 0.3388, 0.0079, 0.5896], ["C", 0.1683, 0.1726, 0.5908], ["C", 0.3351, 0.5079, 0.5904], ["C", 0.5045, 0.8397, 0.5905], ["C", 0.5028, 0.3416, 0.5904], ["C", 0.6696, 0.6743, 0.5917], ["C", 0.8377, 0.0065, 0.5894], ["C", 0.6706, 0.1739, 0.5894], ["C", 0.8342, 0.5064, 0.5895], ["C", 0.0045, 0.8373, 0.5898], ["C", 0.0031, 0.3384, 0.5882], ["Si", 0.1683, 0.6683, 0.5479], ["Si", 0.3343, 0.0014, 0.5482], ["Si", 0.1668, 0.1677, 0.5486], ["Si", 0.3336, 0.5016, 0.5486], ["Si", 0.5007, 0.8339, 0.5486], ["Si", 0.5005, 0.335, 0.5486], ["Si", 0.6669, 0.668, 0.5491], ["Si", 0.8338, 0.0006, 0.5481], ["Si", 0.667, 0.1678, 0.548], ["Si", 0.8327, 0.5012, 0.5481], ["Si", 0.0006, 0.8336, 0.5483], ["Si", 0.0006, 0.3336, 0.5474], ["C", 0.1667, 0.5, 0.5344], ["C", 0.3333, 0.8333, 0.5344], ["C", 0.1667, 1.0, 0.5344], ["C", 0.3333, 0.3333, 0.5344], ["C", 0.5, 0.6667, 0.5344], ["C", 0.5, 0.1667, 0.5344], ["C", 0.6667, 0.5, 0.5344], ["C", 0.8333, 0.8333, 0.5344], ["C", 0.6667, 1.0, 0.5344], ["C", 0.8333, 0.3333, 0.5344], ["C", 0.0, 0.6667, 0.5344], ["C", 0.0, 0.1667, 0.5344], ["Si", 0.1667, 0.5, 0.4927], ["Si", 0.3333, 0.8333, 0.4927], ["Si", 0.1667, 1.0, 0.4927], ["Si", 0.3333, 0.3333, 0.4927], ["Si", 0.5, 0.6667, 0.4927], ["Si", 0.5, 0.1667, 0.4927], ["Si", 0.6667, 0.5, 0.4927], ["Si", 0.8333, 0.8333, 0.4927], ["Si", 0.6667, 1.0, 0.4927], ["Si", 0.8333, 0.3333, 0.4927], ["Si", 0.0, 0.6667, 0.4927], ["Si", 0.0, 0.1667, 0.4927], ["C", 0.1667, 0.6667, 0.4788], ["C", 0.3333, 0.0, 0.4788], ["C", 0.1667, 0.1667, 0.4788], ["C", 0.3333, 0.5, 0.4788], ["C", 0.5, 0.8333, 0.4788], ["C", 0.5, 0.3333, 0.4788], ["C", 0.6667, 0.6667, 0.4788], ["C", 0.8333, 0.0, 0.4788], ["C", 0.6667, 0.1667, 0.4788], ["C", 0.8333, 0.5, 0.4788], ["C", 0.0, 0.8333, 0.4788], ["C", 0.0, 0.3333, 0.4788], ["Si", 0.1667, 0.6667, 0.4372], ["Si", 0.3333, 0.0, 0.4372], ["Si", 0.1667, 0.1667, 0.4372], ["Si", 0.3333, 0.5, 0.4372], ["Si", 0.5, 0.8333, 0.4372], ["Si", 0.5, 0.3333, 0.4372], ["Si", 0.6667, 0.6667, 0.4372], ["Si", 0.8333, 0.0, 0.4372], ["Si", 0.6667, 0.1667, 0.4372], ["Si", 0.8333, 0.5, 0.4372], ["Si", 0.0, 0.8333, 0.4372], ["Si", 0.0, 0.3333, 0.4372], ["C", 1.0, 0.5, 0.4235], ["C", 0.1667, 0.8333, 0.4235], ["C", 0.0, 0.0, 0.4235], ["C", 0.1667, 0.3333, 0.4235], ["C", 0.3333, 0.6667, 0.4235], ["C", 0.3333, 0.1667, 0.4235], ["C", 0.5, 0.5, 0.4235], ["C", 0.6667, 0.8333, 0.4235], ["C", 0.5, 1.0, 0.4235], ["C", 0.6667, 0.3333, 0.4235], ["C", 0.8333, 0.6667, 0.4235], ["C", 0.8333, 0.1667, 0.4235], ["Si", 1.0, 0.5, 0.3818], ["Si", 0.1667, 0.8333, 0.3818], ["Si", 0.0, 0.0, 0.3818], ["Si", 0.1667, 0.3333, 0.3818], ["Si", 0.3333, 0.6667, 0.3818], ["Si", 0.3333, 0.1667, 0.3818], ["Si", 0.5, 0.5, 0.3818], ["Si", 0.6667, 0.8333, 0.3818], ["Si", 0.5, 1.0, 0.3818], ["Si", 0.6667, 0.3333, 0.3818], ["Si", 0.8333, 0.6667, 0.3818], ["Si", 0.8333, 0.1667, 0.3818], ["C", 0.1667, 0.6667, 0.3679], ["C", 0.3333, 0.0, 0.3679], ["C", 0.1667, 0.1667, 0.3679], ["C", 0.3333, 0.5, 0.3679], ["C", 0.5, 0.8333, 0.3679], ["C", 0.5, 0.3333, 0.3679], ["C", 0.6667, 0.6667, 0.3679], ["C", 0.8333, 0.0, 0.3679], ["C", 0.6667, 0.1667, 0.3679], ["C", 0.8333, 0.5, 0.3679], ["C", 0.0, 0.8333, 0.3679], ["C", 0.0, 0.3333, 0.3679], ["H", 0.1667, 0.6667, 0.3443], ["H", 0.3333, 0.0, 0.3443], ["H", 0.1667, 0.1667, 0.3443], ["H", 0.3333, 0.5, 0.3443], ["H", 0.5, 0.8333, 0.3443], ["H", 0.5, 0.3333, 0.3443], ["H", 0.6667, 0.6667, 0.3443], ["H", 0.8333, 0.0, 0.3443], ["H", 0.6667, 0.1667, 0.3443], ["H", 0.8333, 0.5, 0.3443], ["H", 0.0, 0.8333, 0.3443], ["H", 0.0, 0.3333, 0.3443], ["Si", 0.986, 0.4919, 0.9983], ["Si", 0.1655, 0.8328, 0.9999], ["Si", 0.996, 0.999, 0.9996], ["Si", 0.157, 0.3272, 0.9995], ["Si", 0.3292, 0.667, 0.9986], ["Si", 0.3341, 0.1709, 0.9994], ["Si", 0.4953, 0.5032, 0.9991], ["Si", 0.6626, 0.8347, 0.0007], ["Si", 0.4978, 0.9994, 0.0014], ["Si", 0.6619, 0.3332, 0.0017], ["Si", 0.8304, 0.6694, 1.0], ["Si", 0.8268, 0.1625, 0.0032], ["C", 0.1598, 0.6616, 0.0121], ["C", 0.3315, 0.0016, 0.0135], ["C", 0.1642, 0.1647, 0.0132], ["C", 0.3262, 0.4982, 0.0124], ["C", 0.4951, 0.8312, 0.0144], ["C", 0.4968, 0.3371, 0.0139], ["C", 0.6629, 0.6676, 0.0136], ["C", 0.8307, 0.9974, 0.0149], ["C", 0.662, 0.166, 0.0153], ["C", 0.8286, 0.5018, 0.014], ["C", 0.9993, 0.8342, 0.0133], ["C", 0.9944, 0.3317, 0.0141], ["Si", 0.1653, 0.6652, 0.0547], ["Si", 0.3329, 0.0005, 0.0554], ["Si", 0.1663, 0.1662, 0.0551], ["Si", 0.332, 0.4998, 0.0548], ["Si", 0.499, 0.8326, 0.0557], ["Si", 0.4993, 0.3344, 0.0555], ["Si", 0.6659, 0.6666, 0.0554], ["Si", 0.8331, 0.9992, 0.056], ["Si", 0.6657, 0.1664, 0.0563], ["Si", 0.833, 0.5008, 0.0554], ["Si", 0.0001, 0.8336, 0.0553], ["Si", 0.9996, 0.3337, 0.0556], ["C", 0.1667, 0.5, 0.0692], ["C", 0.3333, 0.8333, 0.0692], ["C", 0.1667, 1.0, 0.0692], ["C", 0.3333, 0.3333, 0.0692], ["C", 0.5, 0.6667, 0.0692], ["C", 0.5, 0.1667, 0.0692], ["C", 0.6667, 0.5, 0.0692], ["C", 0.8333, 0.8333, 0.0692], ["C", 0.6667, 1.0, 0.0692], ["C", 0.8333, 0.3333, 0.0692], ["C", 0.0, 0.6667, 0.0692], ["C", 0.0, 0.1667, 0.0692], ["Si", 0.1667, 0.5, 0.1109], ["Si", 0.3333, 0.8333, 0.1109], ["Si", 0.1667, 1.0, 0.1109], ["Si", 0.3333, 0.3333, 0.1109], ["Si", 0.5, 0.6667, 0.1109], ["Si", 0.5, 0.1667, 0.1109], ["Si", 0.6667, 0.5, 0.1109], ["Si", 0.8333, 0.8333, 0.1109], ["Si", 0.6667, 1.0, 0.1109], ["Si", 0.8333, 0.3333, 0.1109], ["Si", 0.0, 0.6667, 0.1109], ["Si", 0.0, 0.1667, 0.1109], ["C", 0.1667, 0.6667, 0.1248], ["C", 0.3333, 0.0, 0.1248], ["C", 0.1667, 0.1667, 0.1248], ["C", 0.3333, 0.5, 0.1248], ["C", 0.5, 0.8333, 0.1248], ["C", 0.5, 0.3333, 0.1248], ["C", 0.6667, 0.6667, 0.1248], ["C", 0.8333, 0.0, 0.1248], ["C", 0.6667, 0.1667, 0.1248], ["C", 0.8333, 0.5, 0.1248], ["C", 0.0, 0.8333, 0.1248], ["C", 0.0, 0.3333, 0.1248], ["Si", 0.1667, 0.6667, 0.1664], ["Si", 0.3333, 0.0, 0.1664], ["Si", 0.1667, 0.1667, 0.1664], ["Si", 0.3333, 0.5, 0.1664], ["Si", 0.5, 0.8333, 0.1664], ["Si", 0.5, 0.3333, 0.1664], ["Si", 0.6667, 0.6667, 0.1664], ["Si", 0.8333, 0.0, 0.1664], ["Si", 0.6667, 0.1667, 0.1664], ["Si", 0.8333, 0.5, 0.1664], ["Si", 0.0, 0.8333, 0.1664], ["Si", 0.0, 0.3333, 0.1664], ["C", 1.0, 0.5, 0.1801], ["C", 0.1667, 0.8333, 0.1801], ["C", 0.0, 0.0, 0.1801], ["C", 0.1667, 0.3333, 0.1801], ["C", 0.3333, 0.6667, 0.1801], ["C", 0.3333, 0.1667, 0.1801], ["C", 0.5, 0.5, 0.1801], ["C", 0.6667, 0.8333, 0.1801], ["C", 0.5, 1.0, 0.1801], ["C", 0.6667, 0.3333, 0.1801], ["C", 0.8333, 0.6667, 0.1801], ["C", 0.8333, 0.1667, 0.1801], ["Si", 1.0, 0.5, 0.2218], ["Si", 0.1667, 0.8333, 0.2218], ["Si", 0.0, 0.0, 0.2218], ["Si", 0.1667, 0.3333, 0.2218], ["Si", 0.3333, 0.6667, 0.2218], ["Si", 0.3333, 0.1667, 0.2218], ["Si", 0.5, 0.5, 0.2218], ["Si", 0.6667, 0.8333, 0.2218], ["Si", 0.5, 1.0, 0.2218], ["Si", 0.6667, 0.3333, 0.2218], ["Si", 0.8333, 0.6667, 0.2218], ["Si", 0.8333, 0.1667, 0.2218], ["C", 0.1667, 0.6667, 0.2357], ["C", 0.3333, 0.0, 0.2357], ["C", 0.1667, 0.1667, 0.2357], ["C", 0.3333, 0.5, 0.2357], ["C", 0.5, 0.8333, 0.2357], ["C", 0.5, 0.3333, 0.2357], ["C", 0.6667, 0.6667, 0.2357], ["C", 0.8333, 0.0, 0.2357], ["C", 0.6667, 0.1667, 0.2357], ["C", 0.8333, 0.5, 0.2357], ["C", 0.0, 0.8333, 0.2357], ["C", 0.0, 0.3333, 0.2357], ["H", 0.1667, 0.6667, 0.2593], ["H", 0.3333, 0.0, 0.2593], ["H", 0.1667, 0.1667, 0.2593], ["H", 0.3333, 0.5, 0.2593], ["H", 0.5, 0.8333, 0.2593], ["H", 0.5, 0.3333, 0.2593], ["H", 0.6667, 0.6667, 0.2593], ["H", 0.8333, 0.0, 0.2593], ["H", 0.6667, 0.1667, 0.2593], ["H", 0.8333, 0.5, 0.2593], ["H", 0.0, 0.8333, 0.2593], ["H", 0.0, 0.3333, 0.2593], ["O", 0.8074, 0.9461, 0.6953], ["Ta", 0.4913, 0.6577, 0.934], ["O", 0.9107, 0.9065, 0.853], ["O", 0.1734, 0.4813, 0.6865], ["O", 0.853, 0.2334, 0.9184], ["Ta", 0.7952, 0.7062, 0.8283], ["O", 0.6797, 0.1662, 0.6862], ["O", 0.1833, 0.8345, 0.9639], ["Ta", 0.672, 0.0337, 0.9361], ["O", 0.0969, 0.8079, 0.7468], ["O", 0.62, 0.7022, 0.8276], ["O", 0.0066, 0.5024, 0.6353], ["Ta", 0.8971, 0.8492, 0.6723], ["O", 0.1649, 0.3602, 0.64], ["Ga", 0.6901, 0.3526, 0.8091], ["O", 0.3398, 0.6936, 0.8186], ["O", 0.8541, 0.6323, 0.8599], ["Ga", 0.2021, 0.4629, 0.765], ["Ta", 0.015, 0.1997, 0.9301], ["O", 0.2264, 0.7436, 0.6973], ["O", 0.5219, 0.8883, 0.6887], ["O", 0.9235, 0.4787, 0.6878], ["O", 0.799, 0.3265, 0.8364], ["Ta", 0.0029, 0.3805, 0.6662], ["O", 0.1042, 0.298, 0.8513], ["O", 0.9894, 0.7604, 0.689], ["Ta", 0.3227, 0.2694, 0.819], ["O", 0.4933, 0.2735, 0.8155], ["O", 0.2002, 0.8482, 0.639], ["O", 0.9339, 0.833, 0.7997], ["O", 0.6366, 0.399, 0.9168], ["Ta", 0.7271, 0.0358, 0.671], ["O", 0.2254, 0.1328, 0.8506], ["Ta", 0.7929, 0.373, 0.9319], ["O", 0.3521, 0.19, 0.9635], ["O", 0.3341, 0.4292, 0.7942], ["Ta", 0.3649, 0.8233, 0.7882], ["O", 0.701, 0.2478, 0.7773], ["O", 0.9373, 0.2028, 0.6877], ["O", 0.1945, 0.7161, 0.9068], ["Ta", 0.4547, 0.2288, 0.9266], ["O", 0.0733, 0.0396, 0.6926], ["Ga", 0.2484, 0.1285, 0.675], ["O", 0.8354, 0.691, 0.964], ["Ta", 0.0943, 0.9333, 0.7768], ["O", 0.0029, 0.9974, 0.7492], ["O", 0.1394, 0.8473, 0.8626], ["O", 0.8302, 0.5668, 0.7274], ["Ta", 0.7614, 0.5312, 0.6888], ["O", 0.5028, 0.9933, 0.9651], ["O", 0.8103, 0.1436, 0.9675], ["O", 0.1219, 0.3567, 0.9079], ["O", 0.7462, 0.5444, 0.8054], ["O", 0.5872, 0.3666, 0.6922], ["O", 0.9462, 0.462, 0.9632], ["Ga", 0.549, 0.2076, 0.6681], ["O", 0.3569, 0.2853, 0.903], ["O", 0.5175, 0.0127, 0.6396], ["Ta", 0.8551, 0.8298, 0.9345], ["O", 0.845, 0.6833, 0.6408], ["O", 0.3434, 0.6842, 0.9619], ["O", 0.1298, 0.3007, 0.9642], ["O", 0.3435, 0.695, 0.6418], ["O", 0.3639, 0.6572, 0.7617], ["Ta", 0.0287, 0.65, 0.8769], ["Ta", 0.0787, 0.9806, 0.8732], ["O", 0.3691, 0.0479, 0.6828], ["O", 0.9947, 0.9836, 0.6392], ["O", 0.3985, 0.8925, 0.746], ["O", 0.6727, 0.7057, 0.9172], ["O", 0.9809, 0.9935, 0.9633], ["O", 0.6949, 0.8798, 0.6409], ["O", 0.6564, 0.3248, 0.9663], ["Ta", 0.3402, 0.8576, 0.6671], ["O", 0.6721, 0.3424, 0.6398], ["Ga", 0.4249, 0.584, 0.8222], ["O", 0.1544, 0.3061, 0.7398], ["Ga", 0.2671, 0.3803, 0.882], ["O", 0.6479, 0.8938, 0.7507], ["O", 0.2085, 0.1283, 0.7898], ["Ta", 0.0426, 0.6498, 0.722], ["O", 0.48, 0.5143, 0.6409], ["O", 0.8669, 0.1469, 0.8072], ["O", 0.9774, 0.8191, 0.9076], ["O", 0.8576, 0.1513, 0.7439], ["Ta", 0.4838, 0.7924, 0.7292], ["Ta", 0.7329, 0.0945, 0.7777], ["O", 0.3839, 0.5593, 0.9033], ["O", 0.3873, 0.435, 0.8489], ["Ta", 0.3508, 0.4895, 0.6734], ["O", 0.7166, 0.6794, 0.6863], ["O", 0.5042, 0.8542, 0.9198], ["O", 0.4893, 0.5226, 0.9631], ["O", 0.4455, 0.6181, 0.7043], ["O", 0.8162, 0.9902, 0.9204], ["O", 0.062, 0.5347, 0.8525], ["O", 0.3455, 0.1829, 0.6394], ["O", 0.3129, 0.3162, 0.688], ["O", 0.0796, 0.0951, 0.9068], ["O", 0.2331, 0.8851, 0.7965], ["Ta", 0.0059, 0.1403, 0.7241], ["Ta", 0.3131, 0.8466, 0.9335], ["O", 0.6599, 0.841, 0.9643], ["O", 0.915, 0.5231, 0.9079], ["O", 0.075, 0.4309, 0.7955], ["O", 0.5489, 0.9669, 0.7985], ["O", 0.8469, 0.1863, 0.6384], ["Ta", 0.9839, 0.3438, 0.8297], ["O", 0.3392, 0.0169, 0.9164], ["O", 0.0933, 0.5383, 0.7427], ["O", 0.6098, 0.1611, 0.9204]]}, "structure_after_r2scan": {"lattice_angstrom": [[9.228, 5.328, 0.0], [-9.228, 5.328, 0.0], [0.0, 0.0, 45.399]], "sites_fractional": [["Si", 0.0005, 0.5017, 0.6014], ["Si", 0.1723, 0.8367, 0.6032], ["Si", 0.9999, 0.998, 0.604], ["Si", 0.167, 0.3373, 0.6033], ["Si", 0.3361, 0.6715, 0.6039], ["Si", 0.3341, 0.169, 0.6037], ["Si", 0.498, 0.5022, 0.6045], ["Si", 0.6704, 0.8404, 0.6039], ["Si", 0.505, 0.0042, 0.6026], ["Si", 0.6668, 0.3352, 0.6047], ["Si", 0.8362, 0.6711, 0.6035], ["Si", 0.8368, 0.17, 0.6017], ["C", 0.1691, 0.6692, 0.5896], ["C", 0.3371, 0.0037, 0.5895], ["C", 0.166, 0.1681, 0.5907], ["C", 0.3338, 0.5037, 0.59], ["C", 0.5024, 0.836, 0.5897], ["C", 0.5009, 0.3367, 0.5905], ["C", 0.6667, 0.6697, 0.591], ["C", 0.8365, 0.0026, 0.5893], ["C", 0.6695, 0.1704, 0.5895], ["C", 0.8326, 0.5022, 0.5901], ["C", 0.0044, 0.8353, 0.5896], ["C", 0.0017, 0.3354, 0.5885], ["Si", 0.1674, 0.6673, 0.5481], ["Si", 0.334, 0.0007, 0.5482], ["Si", 0.1661, 0.1667, 0.5486], ["Si", 0.3334, 0.5008, 0.5484], ["Si", 0.5004, 0.8334, 0.5482], ["Si", 0.5003, 0.3341, 0.5487], ["Si", 0.6662, 0.667, 0.5488], ["Si", 0.834, 0.0002, 0.548], ["Si", 0.6668, 0.1674, 0.5481], ["Si", 0.8325, 0.5001, 0.5484], ["Si", 0.0011, 0.8337, 0.5483], ["Si", 0.0004, 0.3332, 0.5476], ["C", 0.1667, 0.5, 0.5344], ["C", 0.3333, 0.8333, 0.5344], ["C", 0.1667, 1.0, 0.5344], ["C", 0.3333, 0.3333, 0.5344], ["C", 0.5, 0.6667, 0.5344], ["C", 0.5, 0.1667, 0.5344], ["C", 0.6667, 0.5, 0.5344], ["C", 0.8333, 0.8333, 0.5344], ["C", 0.6667, 1.0, 0.5344], ["C", 0.8333, 0.3333, 0.5344], ["C", 0.0, 0.6667, 0.5344], ["C", 0.0, 0.1667, 0.5344], ["Si", 0.1667, 0.5, 0.4927], ["Si", 0.3333, 0.8333, 0.4927], ["Si", 0.1667, 1.0, 0.4927], ["Si", 0.3333, 0.3333, 0.4927], ["Si", 0.5, 0.6667, 0.4927], ["Si", 0.5, 0.1667, 0.4927], ["Si", 0.6667, 0.5, 0.4927], ["Si", 0.8333, 0.8333, 0.4927], ["Si", 0.6667, 1.0, 0.4927], ["Si", 0.8333, 0.3333, 0.4927], ["Si", 0.0, 0.6667, 0.4927], ["Si", 0.0, 0.1667, 0.4927], ["C", 0.1667, 0.6667, 0.4788], ["C", 0.3333, 0.0, 0.4788], ["C", 0.1667, 0.1667, 0.4788], ["C", 0.3333, 0.5, 0.4788], ["C", 0.5, 0.8333, 0.4788], ["C", 0.5, 0.3333, 0.4788], ["C", 0.6667, 0.6667, 0.4788], ["C", 0.8333, 0.0, 0.4788], ["C", 0.6667, 0.1667, 0.4788], ["C", 0.8333, 0.5, 0.4788], ["C", 0.0, 0.8333, 0.4788], ["C", 0.0, 0.3333, 0.4788], ["Si", 0.1667, 0.6667, 0.4372], ["Si", 0.3333, 0.0, 0.4372], ["Si", 0.1667, 0.1667, 0.4372], ["Si", 0.3333, 0.5, 0.4372], ["Si", 0.5, 0.8333, 0.4372], ["Si", 0.5, 0.3333, 0.4372], ["Si", 0.6667, 0.6667, 0.4372], ["Si", 0.8333, 0.0, 0.4372], ["Si", 0.6667, 0.1667, 0.4372], ["Si", 0.8333, 0.5, 0.4372], ["Si", 0.0, 0.8333, 0.4372], ["Si", 0.0, 0.3333, 0.4372], ["C", 1.0, 0.5, 0.4235], ["C", 0.1667, 0.8333, 0.4235], ["C", 0.0, 0.0, 0.4235], ["C", 0.1667, 0.3333, 0.4235], ["C", 0.3333, 0.6667, 0.4235], ["C", 0.3333, 0.1667, 0.4235], ["C", 0.5, 0.5, 0.4235], ["C", 0.6667, 0.8333, 0.4235], ["C", 0.5, 1.0, 0.4235], ["C", 0.6667, 0.3333, 0.4235], ["C", 0.8333, 0.6667, 0.4235], ["C", 0.8333, 0.1667, 0.4235], ["Si", 1.0, 0.5, 0.3818], ["Si", 0.1667, 0.8333, 0.3818], ["Si", 0.0, 0.0, 0.3818], ["Si", 0.1667, 0.3333, 0.3818], ["Si", 0.3333, 0.6667, 0.3818], ["Si", 0.3333, 0.1667, 0.3818], ["Si", 0.5, 0.5, 0.3818], ["Si", 0.6667, 0.8333, 0.3818], ["Si", 0.5, 1.0, 0.3818], ["Si", 0.6667, 0.3333, 0.3818], ["Si", 0.8333, 0.6667, 0.3818], ["Si", 0.8333, 0.1667, 0.3818], ["C", 0.1667, 0.6667, 0.3679], ["C", 0.3333, 0.0, 0.3679], ["C", 0.1667, 0.1667, 0.3679], ["C", 0.3333, 0.5, 0.3679], ["C", 0.5, 0.8333, 0.3679], ["C", 0.5, 0.3333, 0.3679], ["C", 0.6667, 0.6667, 0.3679], ["C", 0.8333, 0.0, 0.3679], ["C", 0.6667, 0.1667, 0.3679], ["C", 0.8333, 0.5, 0.3679], ["C", 0.0, 0.8333, 0.3679], ["C", 0.0, 0.3333, 0.3679], ["H", 0.1667, 0.6667, 0.3443], ["H", 0.3333, 0.0, 0.3443], ["H", 0.1667, 0.1667, 0.3443], ["H", 0.3333, 0.5, 0.3443], ["H", 0.5, 0.8333, 0.3443], ["H", 0.5, 0.3333, 0.3443], ["H", 0.6667, 0.6667, 0.3443], ["H", 0.8333, 0.0, 0.3443], ["H", 0.6667, 0.1667, 0.3443], ["H", 0.8333, 0.5, 0.3443], ["H", 0.0, 0.8333, 0.3443], ["H", 0.0, 0.3333, 0.3443], ["Si", 0.989, 0.4906, 0.9988], ["Si", 0.1681, 0.8299, 0.9995], ["Si", 0.9983, 0.9965, 0.0], ["Si", 0.1587, 0.3238, 0.9985], ["Si", 0.3323, 0.6642, 0.9991], ["Si", 0.3352, 0.1658, 0.9999], ["Si", 0.4987, 0.5, 0.0001], ["Si", 0.6645, 0.8327, 0.0016], ["Si", 0.4995, 0.9963, 0.0012], ["Si", 0.6621, 0.3282, 0.0014], ["Si", 0.8344, 0.6684, 0.9999], ["Si", 0.8275, 0.1605, 0.0039], ["C", 0.1621, 0.6595, 0.0122], ["C", 0.3328, 0.9978, 0.0137], ["C", 0.1659, 0.1631, 0.0131], ["C", 0.3278, 0.4947, 0.0122], ["C", 0.4968, 0.8292, 0.0148], ["C", 0.4984, 0.3337, 0.014], ["C", 0.6663, 0.666, 0.0137], ["C", 0.8329, 0.996, 0.0152], ["C", 0.6628, 0.1635, 0.0157], ["C", 0.8291, 0.4987, 0.0136], ["C", 0.0022, 0.8323, 0.0135], ["C", 0.9971, 0.3296, 0.0138], ["Si", 0.1657, 0.6649, 0.0547], ["Si", 0.3331, 0.9996, 0.0553], ["Si", 0.1666, 0.166, 0.0551], ["Si", 0.3317, 0.4987, 0.0548], ["Si", 0.4991, 0.8324, 0.0558], ["Si", 0.4997, 0.3337, 0.0555], ["Si", 0.6667, 0.6664, 0.0554], ["Si", 0.8334, 0.9989, 0.0561], ["Si", 0.6654, 0.1659, 0.0564], ["Si", 0.8326, 0.5001, 0.0553], ["Si", 0.0008, 0.8334, 0.0552], ["Si", 0.0002, 0.3334, 0.0554], ["C", 0.1667, 0.5, 0.0692], ["C", 0.3333, 0.8333, 0.0692], ["C", 0.1667, 1.0, 0.0692], ["C", 0.3333, 0.3333, 0.0692], ["C", 0.5, 0.6667, 0.0692], ["C", 0.5, 0.1667, 0.0692], ["C", 0.6667, 0.5, 0.0692], ["C", 0.8333, 0.8333, 0.0692], ["C", 0.6667, 1.0, 0.0692], ["C", 0.8333, 0.3333, 0.0692], ["C", 0.0, 0.6667, 0.0692], ["C", 0.0, 0.1667, 0.0692], ["Si", 0.1667, 0.5, 0.1109], ["Si", 0.3333, 0.8333, 0.1109], ["Si", 0.1667, 1.0, 0.1109], ["Si", 0.3333, 0.3333, 0.1109], ["Si", 0.5, 0.6667, 0.1109], ["Si", 0.5, 0.1667, 0.1109], ["Si", 0.6667, 0.5, 0.1109], ["Si", 0.8333, 0.8333, 0.1109], ["Si", 0.6667, 1.0, 0.1109], ["Si", 0.8333, 0.3333, 0.1109], ["Si", 0.0, 0.6667, 0.1109], ["Si", 0.0, 0.1667, 0.1109], ["C", 0.1667, 0.6667, 0.1248], ["C", 0.3333, 0.0, 0.1248], ["C", 0.1667, 0.1667, 0.1248], ["C", 0.3333, 0.5, 0.1248], ["C", 0.5, 0.8333, 0.1248], ["C", 0.5, 0.3333, 0.1248], ["C", 0.6667, 0.6667, 0.1248], ["C", 0.8333, 0.0, 0.1248], ["C", 0.6667, 0.1667, 0.1248], ["C", 0.8333, 0.5, 0.1248], ["C", 0.0, 0.8333, 0.1248], ["C", 0.0, 0.3333, 0.1248], ["Si", 0.1667, 0.6667, 0.1664], ["Si", 0.3333, 0.0, 0.1664], ["Si", 0.1667, 0.1667, 0.1664], ["Si", 0.3333, 0.5, 0.1664], ["Si", 0.5, 0.8333, 0.1664], ["Si", 0.5, 0.3333, 0.1664], ["Si", 0.6667, 0.6667, 0.1664], ["Si", 0.8333, 0.0, 0.1664], ["Si", 0.6667, 0.1667, 0.1664], ["Si", 0.8333, 0.5, 0.1664], ["Si", 0.0, 0.8333, 0.1664], ["Si", 0.0, 0.3333, 0.1664], ["C", 1.0, 0.5, 0.1801], ["C", 0.1667, 0.8333, 0.1801], ["C", 0.0, 0.0, 0.1801], ["C", 0.1667, 0.3333, 0.1801], ["C", 0.3333, 0.6667, 0.1801], ["C", 0.3333, 0.1667, 0.1801], ["C", 0.5, 0.5, 0.1801], ["C", 0.6667, 0.8333, 0.1801], ["C", 0.5, 1.0, 0.1801], ["C", 0.6667, 0.3333, 0.1801], ["C", 0.8333, 0.6667, 0.1801], ["C", 0.8333, 0.1667, 0.1801], ["Si", 1.0, 0.5, 0.2218], ["Si", 0.1667, 0.8333, 0.2218], ["Si", 0.0, 0.0, 0.2218], ["Si", 0.1667, 0.3333, 0.2218], ["Si", 0.3333, 0.6667, 0.2218], ["Si", 0.3333, 0.1667, 0.2218], ["Si", 0.5, 0.5, 0.2218], ["Si", 0.6667, 0.8333, 0.2218], ["Si", 0.5, 1.0, 0.2218], ["Si", 0.6667, 0.3333, 0.2218], ["Si", 0.8333, 0.6667, 0.2218], ["Si", 0.8333, 0.1667, 0.2218], ["C", 0.1667, 0.6667, 0.2357], ["C", 0.3333, 0.0, 0.2357], ["C", 0.1667, 0.1667, 0.2357], ["C", 0.3333, 0.5, 0.2357], ["C", 0.5, 0.8333, 0.2357], ["C", 0.5, 0.3333, 0.2357], ["C", 0.6667, 0.6667, 0.2357], ["C", 0.8333, 0.0, 0.2357], ["C", 0.6667, 0.1667, 0.2357], ["C", 0.8333, 0.5, 0.2357], ["C", 0.0, 0.8333, 0.2357], ["C", 0.0, 0.3333, 0.2357], ["H", 0.1667, 0.6667, 0.2593], ["H", 0.3333, 0.0, 0.2593], ["H", 0.1667, 0.1667, 0.2593], ["H", 0.3333, 0.5, 0.2593], ["H", 0.5, 0.8333, 0.2593], ["H", 0.5, 0.3333, 0.2593], ["H", 0.6667, 0.6667, 0.2593], ["H", 0.8333, 0.0, 0.2593], ["H", 0.6667, 0.1667, 0.2593], ["H", 0.8333, 0.5, 0.2593], ["H", 0.0, 0.8333, 0.2593], ["H", 0.0, 0.3333, 0.2593], ["O", 0.8099, 0.9245, 0.6944], ["Ta", 0.5133, 0.6587, 0.9357], ["O", 0.9276, 0.8679, 0.8511], ["O", 0.1681, 0.4636, 0.6862], ["O", 0.8793, 0.2195, 0.9196], ["Ta", 0.7959, 0.6606, 0.8266], ["O", 0.6919, 0.1543, 0.6855], ["O", 0.186, 0.8262, 0.9636], ["Ta", 0.6843, 0.0185, 0.9371], ["O", 0.1142, 0.8052, 0.7423], ["O", 0.625, 0.6661, 0.8282], ["O", 0.0009, 0.4903, 0.6368], ["Ta", 0.8998, 0.8246, 0.6718], ["O", 0.1642, 0.3519, 0.6397], ["Ga", 0.6622, 0.2973, 0.8099], ["O", 0.3406, 0.6619, 0.8185], ["O", 0.874, 0.5935, 0.8567], ["Ga", 0.2109, 0.4382, 0.7647], ["Ta", 0.028, 0.171, 0.9294], ["O", 0.2345, 0.7307, 0.6959], ["O", 0.5271, 0.8743, 0.6882], ["O", 0.9187, 0.4536, 0.6912], ["O", 0.7938, 0.285, 0.8338], ["Ta", 0.9953, 0.3614, 0.6664], ["O", 0.103, 0.2367, 0.8351], ["O", 0.9813, 0.7194, 0.6875], ["Ta", 0.2934, 0.2332, 0.8212], ["O", 0.4707, 0.2407, 0.8178], ["O", 0.1994, 0.8429, 0.6394], ["O", 0.9236, 0.7764, 0.7959], ["O", 0.6609, 0.3854, 0.9165], ["Ta", 0.7337, 0.0184, 0.6704], ["O", 0.2344, 0.1097, 0.8569], ["Ta", 0.811, 0.3577, 0.932], ["O", 0.3547, 0.1755, 0.9643], ["O", 0.3297, 0.4001, 0.7945], ["Ta", 0.363, 0.7875, 0.7873], ["O", 0.6735, 0.2036, 0.7759], ["O", 0.949, 0.1808, 0.6859], ["O", 0.2068, 0.6979, 0.9068], ["Ta", 0.4803, 0.2101, 0.9308], ["O", 0.0752, 0.006, 0.6935], ["Ga", 0.2476, 0.1065, 0.6745], ["O", 0.8507, 0.6928, 0.9639], ["Ta", 0.0891, 0.8989, 0.7757], ["O", 0.9973, 0.9729, 0.7501], ["O", 0.1566, 0.8121, 0.8607], ["O", 0.8467, 0.5572, 0.7336], ["Ta", 0.765, 0.5134, 0.6966], ["O", 0.5053, 0.9887, 0.9649], ["O", 0.8049, 0.1393, 0.9684], ["O", 0.137, 0.2917, 0.9005], ["O", 0.7295, 0.4932, 0.8058], ["O", 0.5913, 0.3446, 0.6968], ["O", 0.9517, 0.4613, 0.9637], ["Ga", 0.5576, 0.1973, 0.6698], ["O", 0.3853, 0.2705, 0.9074], ["O", 0.5151, 0.0037, 0.6391], ["Ta", 0.8882, 0.8242, 0.9317], ["O", 0.8429, 0.6868, 0.639], ["O", 0.3506, 0.679, 0.9624], ["O", 0.1324, 0.2952, 0.9625], ["O", 0.3434, 0.6899, 0.6406], ["O", 0.3769, 0.6302, 0.7616], ["Ta", 0.0446, 0.6124, 0.8743], ["Ta", 0.0893, 0.9368, 0.8731], ["O", 0.3762, 0.0372, 0.6827], ["O", 0.9908, 0.9767, 0.64], ["O", 0.4001, 0.863, 0.7455], ["O", 0.6922, 0.703, 0.9185], ["O", 0.9892, 0.9924, 0.9635], ["O", 0.6873, 0.87, 0.6398], ["O", 0.6514, 0.3075, 0.9657], ["Ta", 0.3458, 0.8475, 0.6653], ["O", 0.6656, 0.3307, 0.6406], ["Ga", 0.4295, 0.5562, 0.8216], ["O", 0.1515, 0.2785, 0.7398], ["Ga", 0.3224, 0.3754, 0.8871], ["O", 0.6512, 0.8646, 0.7483], ["O", 0.1929, 0.0845, 0.7931], ["Ta", 0.0587, 0.6354, 0.7213], ["O", 0.4755, 0.5008, 0.6405], ["O", 0.8569, 0.1124, 0.8022], ["O", 0.9809, 0.7653, 0.9056], ["O", 0.8512, 0.1267, 0.7404], ["Ta", 0.4854, 0.7664, 0.7273], ["Ta", 0.7205, 0.0603, 0.7738], ["O", 0.3952, 0.5481, 0.9068], ["O", 0.3836, 0.4126, 0.85], ["Ta", 0.3412, 0.4626, 0.6723], ["O", 0.7206, 0.6587, 0.6884], ["O", 0.5132, 0.8429, 0.9205], ["O", 0.5017, 0.5197, 0.964], ["O", 0.4407, 0.594, 0.7027], ["O", 0.826, 0.9754, 0.9208], ["O", 0.0722, 0.485, 0.8521], ["O", 0.338, 0.1707, 0.6391], ["O", 0.305, 0.2922, 0.6881], ["O", 0.0643, 0.0205, 0.9113], ["O", 0.225, 0.8441, 0.7946], ["Ta", 0.0039, 0.113, 0.7235], ["Ta", 0.3185, 0.8288, 0.9342], ["O", 0.6605, 0.8396, 0.9652], ["O", 0.9377, 0.487, 0.9057], ["O", 0.0645, 0.4064, 0.7915], ["O", 0.5476, 0.9277, 0.7976], ["O", 0.8478, 0.1768, 0.6382], ["Ta", 0.9804, 0.3058, 0.8245], ["O", 0.3574, 0.0044, 0.9171], ["O", 0.1178, 0.5337, 0.7428], ["O", 0.6322, 0.149, 0.9198]]}, "definitions": "The barrier for holes is the channel's valence edge less the insulator's, and that for electrons is the insulator's conduction edge less the channel's. By our own rule, the glass's valence edge passes over one filled level for every 20 anions, which in oxides usually puts it 0.2 to 0.7 eV under the highest, and with nitrogen can put it further. Its conduction edge passes over up to as many empty levels that are spread over fewer than ten atoms.", "run_times": ["r²SCAN and HSE06 on the channel's crystal (8 atoms): 8 s on 16 vCPUs (Intel Xeon).", "melt, quench and vibrations of the glass with PET-MAD, 6 runs (99 atoms): 1,839 to 2,091 s each on 4 vCPUs (AMD EPYC).", "r²SCAN relaxation of the glass in the DFT code, 6 runs (99 atoms): 209 to 669 s each on 16 vCPUs (AMD EPYC, Intel Xeon).", "levels of the glass in the DFT code, once with HSE06 and twice with dielectric-dependent PBE0, 6 runs (99 atoms): 285 to 848 s each on 16 vCPUs (AMD EPYC).", "melt and quench of the insulator on the channel with PET-MAD, 10 runs (279 atoms): 1,300 to 1,886 s each on 16 vCPUs (AMD EPYC).", "r²SCAN relaxation of the stack in the DFT code, 10 runs (375 atoms): 225 to 409 s each on 16 vCPUs (AMD EPYC)."]}